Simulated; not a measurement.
{"formula": "LiTmSn", "space_group": "P6_3mc", "property": "plasma frequency and Fermi velocity", "method": {"name": "r²SCAN", "program": "Our DFT code and BoltzTraP2 26.3.1", "known_error": "In our tests on 28 metals, its plasma frequencies missed the measured ones by 13% in the median and were mostly too high, most of all in the magnets Fe and FeSn, at 1.7 and 2.6 times the measured."}, "notes": ["BoltzTraP2 interpolated the bands from 4347 irreducible k-points. The sums over the Fermi surface are at 300 K, without spin–orbit coupling. The plasma frequency is Drude's, unscreened. All electrons are taken to have one mean free path λ, which isn't calculated. Correlations that make electrons heavier are left out.", "The remaining notes are on the crystal's structure and ground state.", "Tm is calculated as trivalent, with its 4f electrons held in the core, so their moment and levels are left out. Its PAW file is pslibrary's, regenerated with an added f projector that was set by agreement with VASP.", "The ground state's values with spin–orbit coupling are our DFT code's without it, plus the changes that VASP finds in r²SCAN, since our DFT code can't add it with our PAW files that hold 4f electrons in the core."], "caution": "The crystal's structure or ground state is in some doubt; see the notes after the results.", "structure": {"cell": {"a": 9.255, "c": 7.195}, "sites": [["Li", "2b", "1/3", "2/3", 0], ["Li", "6c", 0.1668, 0.8332, 0.384], ["Tm", "2a", 0, 0, 0.1744], ["Tm", "6c", 0.4884, 0.5116, 0.6809], ["Sn", "2b", "1/3", "2/3", 0.4165], ["Sn", "6c", 0.1667, 0.8333, 0.9438]], "relaxed_in": "r²SCAN", "starting_structure": "a calculated one from the Materials Project"}, "values": {"plasma_frequency_eV": 1.94, "rms_fermi_velocity_1e5_m_per_s": 4.23, "resistivity_times_mean_free_path_1e-16_ohm_m2": 59.0, "lowest_plasma_frequency_eV": 1.72, "highest_plasma_frequency_eV": 2.04, "resistivity_times_mean_free_path_along_best_axis_1e-16_ohm_m2": 55.8, "resistivity_times_mean_free_path_along_worst_axis_1e-16_ohm_m2": 66.5}, "ground_state": {"method": "r²SCAN", "program": "our DFT code", "energy_above_hull_meV_per_atom": 0, "magnetic_order_without_4f_moments": "none"}, "notes_on_the_results": {"notes": ["The plasma frequency is 2.04 eV in the ab plane and 1.72 along c, with a root mean square of 1.94. On their own k-mesh, these sums have 0.18 states per eV and atom at the Fermi level.", "The resistivity times λ is 55.8 × 10⁻¹⁶ Ω m² in the ab plane and 66.5 along c, with a harmonic mean of 59.0.", "The remaining notes are on the crystal's structure and ground state.", "The ground state's bands, in r²SCAN, touch or overlap only slightly, and that functional can close a real gap."]}, "run_times": {"this_property": ["Our DFT code, r²SCAN single point with band energies, 16 runs (24 atoms, 150 k-points): from 24 s (bands at 20 k-points) to 4.6 min (bands at 1,449 k-points) on 16 vCPUs (AMD EPYC), summing to 33 min.", "BoltzTraP2, band interpolation and Boltzmann transport, 6 runs (24 atoms, 6 bands): from 2 s (20 irreducible k-points) to 33 s (1,615 irreducible k-points) on 4 vCPUs (AMD EPYC), summing to 51 s.", "BoltzTraP2, band interpolation and Boltzmann transport (24 atoms, 6 bands, 4,347 irreducible k-points): 1.7 min on 32 vCPUs (AMD EPYC).", "Together these used 9.8 vCPU-hours."]}}